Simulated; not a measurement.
{"series": "Capture at the levels of Re_Hf in monoclinic HfO₂", "what_changes": "the charge", "about": "These values are gathered from the members' own records, and the series may have further members that aren't given here. A pair of members is compared in the methods that have both. The methods disagree on it if two put it in opposite orders, each by more than any stated margin, and it's otherwise too close to tell if one is within that margin. Signs are counted likewise. A percentage is null where the mean size is within the margin. Agreement between methods doesn't show that they're right.", "quantities": [{"quantity": "the level above the valence band, in eV", "methods_and_checks": ["DFT, in supercells of 120 to 224 sites, with the screened hybrid HSE06, r²SCAN with 1/ε∞ of exact exchange (DD-r²SCAN), the middle-range hybrid HISS and plain r²SCAN. Each has its own band edges and its own curves, along the line between the two charges' minima. A small v is a vacancy. HSE06's levels passed their lab check, missing 55 measured ones, mostly in Si, Ge and GaN, by 0.13 eV on average (10% of the gap), while HISS's and r²SCAN's failed it. HSE06's differences within a host missed by 0.14 eV, nearly their own mean size, its only three in oxides were about 0.4 eV too shallow, and no gate oxide or silicon nitride was checked."], "members": [{"member": "(+3/+2)", "HSE06": 1.21, "HISS": 1.42, "r²SCAN": 0.72}, {"member": "(+2/+1)", "HSE06": 1.85, "DD-r²SCAN": 2.11, "HISS": 2.1, "r²SCAN": 1.29}, {"member": "(+1/0)", "note": "Its own record has further notes.", "HSE06": 2.98, "DD-r²SCAN": 3.26, "HISS": 3.34, "r²SCAN": 2.39}, {"member": "(0/-1)", "HSE06": 4.66, "DD-r²SCAN": 5.16, "HISS": 5.26, "r²SCAN": 3.93}, {"member": "(-1/-2)", "note": "-2 is never the stable charge. Its own record has further notes.", "HSE06": 5.21, "DD-r²SCAN": 5.6, "HISS": 6.01, "r²SCAN": 4.33}, {"member": "(-4/-5)", "note": "Its own record has further notes.", "HSE06": 5.11, "DD-r²SCAN": 5.66, "HISS": 5.94, "r²SCAN": 4.26}]}, {"quantity": "the mean of the two charges' relaxation energies, in eV", "methods_and_checks": ["DFT, in supercells of 120 to 224 sites, with the screened hybrid HSE06, r²SCAN with 1/ε∞ of exact exchange (DD-r²SCAN), the middle-range hybrid HISS and plain r²SCAN. Each has its own band edges and its own curves, along the line between the two charges' minima. A small v is a vacancy. These missed their lab check: 20 in HSE06, mostly in GaN, were too large by 0.17 eV on average (53% of their mean), as an offset and not a factor, though changes within a host were good to 28%."], "members": [{"member": "(+3/+2)", "HSE06": 0.9, "DD-r²SCAN": 0.93, "HISS": 0.99}, {"member": "(+2/+1)", "HSE06": 0.98, "DD-r²SCAN": 1.01, "HISS": 1.07}, {"member": "(+1/0)", "note": "Its own record has further notes.", "HSE06": 1.56, "DD-r²SCAN": 1.61, "HISS": 1.68, "r²SCAN": 1.43}, {"member": "(0/-1)", "HSE06": 0.83, "DD-r²SCAN": 0.87, "HISS": 0.92, "r²SCAN": 0.74}, {"member": "(-1/-2)", "note": "-2 is never the stable charge. Its own record has further notes. HSE06's, DD-r²SCAN's, HISS's and r²SCAN's rest on an extended curve."}, {"member": "(-4/-5)", "note": "Its own record has further notes.", "DD-r²SCAN": 0.83, "HISS": 0.86, "r²SCAN": 0.72}]}, {"quantity": "the classical barrier to capturing an electron, in eV, where the level is in the gap and the curves give one under 2.5", "methods_and_checks": ["DFT, in supercells of 120 to 224 sites, with the screened hybrid HSE06, r²SCAN with 1/ε∞ of exact exchange (DD-r²SCAN), the middle-range hybrid HISS and plain r²SCAN. Each has its own band edges and its own curves, along the line between the two charges' minima. A small v is a vacancy. These missed their lab check: half of 16 in HSE06 were 0.12 to 2.3 eV where the measured activation energy is under 0.09, so a high one doesn't show that the real capture is slow."], "members": [{"member": "(+3/+2)", "note": "HSE06's is over 2.5."}, {"member": "(+2/+1)"}, {"member": "(+1/0)", "note": "Its own record has further notes. r²SCAN's rests on an extended curve."}, {"member": "(0/-1)", "HSE06": 0.02, "HISS": 0.05, "r²SCAN": 0.0}, {"member": "(-1/-2)", "note": "-2 is never the stable charge. Its own record has further notes. HSE06's, DD-r²SCAN's and HISS's rest on an extended curve."}, {"member": "(-4/-5)", "note": "Its own record has further notes.", "HSE06": 0.01, "DD-r²SCAN": 0.0, "HISS": 0.01, "r²SCAN": 0.05}]}, {"quantity": "the classical barrier to capturing a hole, in eV, where the level is in the gap and the curves give one under 2.5", "methods_and_checks": ["DFT, in supercells of 120 to 224 sites, with the screened hybrid HSE06, r²SCAN with 1/ε∞ of exact exchange (DD-r²SCAN), the middle-range hybrid HISS and plain r²SCAN. Each has its own band edges and its own curves, along the line between the two charges' minima. A small v is a vacancy. These missed their lab check: half of 16 in HSE06 were 0.12 to 2.3 eV where the measured activation energy is under 0.09, so a high one doesn't show that the real capture is slow."], "members": [{"member": "(+3/+2)", "HSE06": 0.04, "HISS": 0.07, "r²SCAN": 0.0}, {"member": "(+2/+1)", "note": "HSE06's, DD-r²SCAN's and HISS's rest on an extended curve.", "r²SCAN": 0.07}, {"member": "(+1/0)", "note": "Its own record has further notes. HSE06's, DD-r²SCAN's, HISS's and r²SCAN's rest on an extended curve."}, {"member": "(0/-1)", "note": "HSE06's is over 2.5."}, {"member": "(-1/-2)", "note": "-2 is never the stable charge. Its own record has further notes. HSE06's is not found, as too few points count. r²SCAN's rests on an extended curve."}, {"member": "(-4/-5)", "note": "Its own record has further notes. HSE06's is over 2.5."}]}]}